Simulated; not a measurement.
{"material": "amorphous W₅₀B₂₆Ta₂₄", "nominal_atomic_percent": {"B": 26.0, "Ta": 24.0, "W": 50.0}, "how_its_cells_were_made": "The learned potential PET-MAD-S 1.6 cooled 6 melts of about 100 atoms (starting temperature 4500 K) at 120 K/ps, with its pressure corrected to DFT's, to 45% of their starting temperature, and then to 300 K in a few ps. VASP, in r²SCAN at one k-point, without spin, then relaxed each glass's atoms and volume at 0 K. So fast a quench leaves more disorder than a real glass has, and the composition may really crystallise or unmix.", "cells": 6, "density": {"method": "The volume that VASP's r²SCAN gave after the learned potential's quench.", "known_error": "Against 31 measured amorphous metals it was 3% high on average, and its root-mean-square error in a change was 9%.", "g_per_cm3": 16.2}, "resistivity": {"method": "Calculated by the Kubo–Greenwood formula, in r²SCAN without spin, by our plane-wave PAW DFT code, at 500 eV on a shifted 3×3×3 mesh. The formula's delta function is broadened to a half-width of 0.1 eV at 1/e of its height. The cells' conductivities are averaged over the axes and then over the cells. The structure is VASP's relaxed one, with no thermal motion, so the temperature enters only by the Fermi function. Spin–orbit coupling, localisation beyond the cell, and a real sample's impurities, voids and surfaces are left out.", "known_error": "It narrowly missed our bar on 93 measured amorphous metals with under 40% of Mn, Fe and Co. It was about 10% low on average, and the root-mean-square error of the logarithm was 26% (32% among films), against 53% for one constant. By a split made afterwards, the 71 that are based on transition metals give 21% against 28%, with 83% of clearly different pairs in the right order, where our bar is 85%. All ten that measure over 300 µΩ cm came out at 0.4 to 0.7 of that. Only one of the 93 held nitrogen, and none was a boride or phosphide of an early transition metal.", "numerical_tests": "In tests on other cells, a 4×4×4 mesh moved seven resistivities by −2 to +7%. In PBEsol, 200 atoms moved three glasses' by about 1%, and raised a better conductor's by 19%. Our own sum on VASP's matrix elements agreed within 3% in three cells, in r²SCAN and PBEsol.", "cautions": ["Some of these results are doubtful; see the notes after them."], "at_300_k_microohm_cm": 174.0, "its_standard_error_over_the_cells": 5.0, "by_cell_microohm_cm": {"1": 171.0, "2": 160.0, "3": 175.0, "4": 174.0, "5": 199.0, "6": 168.0}, "at_other_broadenings_microohm_cm": {"0.05 eV": 195.0, "0.2 eV": 170.0, "0.4 eV": 162.0}, "notes_on_the_results": {"cautions": ["In cells 3, 4 and 5, the program found no broadening at which the conductivity is level at 300 K.", "Among the checked alloys that were calculated at 100 to 200 µΩ cm, one constant did as well as this method (22%), so a small difference from another such alloy may not be real."]}}, "thermal_conductivity": {"method": "The electrons' part is from the same Kubo–Greenwood sums, in r²SCAN without spin, by our plane-wave PAW DFT code. The vibrations' part is by the harmonic theory of Allen and Feldman, in r²SCAN without spin, by our plane-wave PAW DFT code. That relaxed the atoms of cells 1 and 2 again, and found the force constants by perturbation theory, at 500 eV and Γ with the levels smeared by 0.2 eV. They were interpolated to 4×4×4 wavevectors, and the theory's delta function was given a standard deviation of 0.53 meV. The structure is frozen at every temperature. Anharmonicity and the long free paths of sound waves are left out.", "known_error": "It failed our check on 17 totals from laboratories, with a root-mean-square error of the logarithm of 44%, against 42% for a guess from one resistivity for all. Without one paper's three Fe–Sn films, whose values are indirect, those are 27 and 39%. By a split made afterwards, the seven non-magnetic ones, all bulk glasses of Zr or Pd, give 9 and 15%, but are too few to judge by. The electrons' part has the resistivity's error. In five non-magnetic glasses the vibrations' part was 0.4 to 0.8 of what the measured total leaves after the Wiedemann–Franz law. Only room temperature was compared.", "total_at_300_k_w_per_m_k": 4.82, "electrons_part_at_300_k_w_per_m_k": 4.27, "their_lorenz_number_v2_per_k2": 2.48e-08, "vibrations_part_at_300_k_w_per_m_k": 0.54, "total_by_temperature_w_per_m_k": {"100 K": 1.84, "150 K": 2.61, "200 K": 3.36, "250 K": 4.09, "300 K": 4.82, "400 K": 6.26, "500 K": 7.72, "600 K": 9.22}}, "thermopower": {"method": "The same Kubo–Greenwood sums, in r²SCAN without spin, by our plane-wave PAW DFT code.", "known_error": "It isn't converged in the mesh or the broadening, and halving or doubling that flipped its sign in about a third of 270 alloys. In three papers' nine glasses, eight of them based on Ca or Ga, its sign was right, and its root-mean-square error was 4 µV/K, against 6 for guessing zero. It didn't follow their changes with composition.", "at_300_k_microvolt_per_k": 0.0, "its_standard_error_over_the_cells": 2.0, "at_other_broadenings_microvolt_per_k": {"0.05 eV": -2.0, "0.2 eV": 0.5}}, "density_of_states": {"method": "Our sums over the same levels, in r²SCAN without spin, by our plane-wave PAW DFT code, each broadened by exp(−x²/s²) with s = 0.15 eV, and counting both spins.", "known_error": "It wasn't checked against measurements. A measured Sommerfeld coefficient is larger than the bare one, by the electrons' coupling to vibrations and spins.", "at_the_fermi_level_per_ev_and_atom": 0.48, "bare_sommerfeld_coefficient_mj_per_k2_and_mole_of_atoms": 1.1, "by_depth_below_the_fermi_level_per_ev_and_atom": {"0.5 eV": 0.57, "1 eV": 0.7, "1.5 eV": 0.79, "2 eV": 0.86, "2.5 eV": 0.91, "3 eV": 0.9, "3.5 eV": 0.86, "4 eV": 0.72, "4.5 eV": 0.58, "5 eV": 0.48, "5.5 eV": 0.41, "6 eV": 0.37, "6.5 eV": 0.3, "7 eV": 0.2, "7.5 eV": 0.08, "8 eV": 0.15}}, "thermodynamics": {"method": "Our harmonic sums over the modes of cells 1 and 2, in r²SCAN without spin, by our plane-wave PAW DFT code, at constant volume and with no part for electrons or spins.", "known_error": "They weren't checked against measurements. They leave out anharmonicity, expansion, the glass transition and the configurational entropy.", "heat_capacity_j_per_g_k": {"100 K": 0.0991, "150 K": 0.123, "200 K": 0.138, "250 K": 0.149, "300 K": 0.156, "400 K": 0.165, "500 K": 0.17, "600 K": 0.173}, "vibrational_entropy_at_300_k_j_per_k_and_mole_of_atoms": 30.1, "zero_point_energy_mev_per_atom": 45.2}, "run_times": ["r²SCAN ground state and Kubo–Greenwood sums in our DFT code, 6 runs (100 atoms): 166 to 198 s each on 16 vCPUs (AMD EPYC).", "r²SCAN relaxation, perturbation theory and Allen–Feldman sums in our DFT code, 2 runs (100 atoms): 583 to 587 s each on 16 vCPUs (AMD EPYC)."]}